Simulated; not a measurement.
{"formula": "BaLuFe4O7", "space_group": "P2_1", "property": "electric field gradients and quadrupole couplings", "method": {"name": "r²SCAN+U (U = 2.5 eV on Fe)", "program": "dft", "known_error": "In our tests on 74 crystals, none a known magnet or with a U, 83 quadrupole couplings lay typically 10% from the measured ones, but small ones can be far off, and in four salts with nearly degenerate d orbitals Fe's Mössbauer splittings were mostly 1.6 to 3 times too large."}, "notes": ["The gradients are for atoms at rest. Vzz is the tensor's principal value of largest size. A coupling is the size of eQVzz/h, for the isotope's tabulated quadrupole moment Q (Stone, IAEA, INDC(NDS)-0833, 2021). A site's number counts its element's sites in the structure's order.", "Spin–orbit coupling is left out, which can move the gradients at and beside Lu. In our tests it moved some heavy elements' by next to nothing, and Bi's in Bi₂Se₃ by over half.", "The gradients are those of the magnetic state, whose order, uneven filling of the orbitals or slight distortion can give a site a gradient or an asymmetry that the structure's symmetry forbids. Where it makes a site's atoms differ, the largest is given. An NQR line leaves out the hyperfine field of that order, which would split it.", "The remaining notes are on the crystal's structure and ground state.", "In our tests on oxides, the gap in r²SCAN with a U missed measured ones by 0.5 eV on average, and was about as often too wide as too narrow.", "r²SCAN+U can choose the wrong magnetic order, or give one to a crystal that really has none.", "With a U, an order of the d orbitals can distort a crystal far more than it really does."], "caution": "Some of these results are doubtful; see the notes after them.", "structure": {"cell": {"a": 6.248, "b": 9.087, "c": 6.257, "beta": 90.95}, "sites": [["Ba", "2a", 0.2313, 0, 0.2643], ["Lu", "2a", 0.2455, 0.7475, 0.7504], ["Fe", "2a", 0.0081, 0.1267, 0.7673], ["Fe", "2a", 0.2478, 0.3734, 0.4973], ["Fe", "2a", 0.2835, 0.3696, 0.9739], ["Fe", "2a", 0.4957, 0.1285, 0.7349], ["O", "2a", 0.0294, 0.7577, 0.4629], ["O", "2a", 0.0419, 0.2241, 0.0353], ["O", "2a", 0.2203, 0.5062, 0.742], ["O", "2a", 0.2377, 0.5046, 0.234], ["O", "2a", 0.2432, 0.9975, 0.7221], ["O", "2a", 0.438, 0.7784, 0.0482], ["O", "2a", 0.4641, 0.2243, 0.4385]], "relaxed_in": "r²SCAN+U (U = 2.5 eV on Fe)", "starting_structure": "a calculated one from the Materials Project"}, "values": {"sites": {"Ba": {"Vzz_1e21_V_per_m2": -7.47, "asymmetry": 0.37, "isotope": "137Ba", "quadrupole_coupling_size_MHz": 42.6, "highest_NQR_line_MHz": 21.8}, "Lu": {"Vzz_1e21_V_per_m2": 5.22, "asymmetry": 0.47, "isotope": "175Lu", "quadrupole_coupling_size_MHz": 441, "highest_NQR_line_MHz": 92.2}, "Fe1": {"Vzz_1e21_V_per_m2": 2.04, "asymmetry": 0.9}, "Fe2": {"Vzz_1e21_V_per_m2": -13.1, "asymmetry": 0.54}, "Fe3": {"Vzz_1e21_V_per_m2": 13.3, "asymmetry": 0.31}, "Fe4": {"Vzz_1e21_V_per_m2": 13.7, "asymmetry": 0.79}, "O1": {"Vzz_1e21_V_per_m2": -2.11, "asymmetry": 0.94, "Vzz_axis": "at 86° to its shortest bond (to Fe)", "isotope": "17O", "quadrupole_coupling_size_MHz": 1.31, "highest_NQR_line_MHz": 0.35}, "O2": {"Vzz_1e21_V_per_m2": -1.98, "asymmetry": 0.85, "Vzz_axis": "at 88° to its shortest bond (to Fe)", "isotope": "17O", "quadrupole_coupling_size_MHz": 1.23, "highest_NQR_line_MHz": 0.332}, "O3": {"Vzz_1e21_V_per_m2": -2.11, "asymmetry": 0.63, "Vzz_axis": "at 82° to its shortest bond (to Fe)", "isotope": "17O", "quadrupole_coupling_size_MHz": 1.31, "highest_NQR_line_MHz": 0.368}, "O4": {"Vzz_1e21_V_per_m2": 1.66, "asymmetry": 0.27, "Vzz_axis": "towards a neighbouring Fe", "isotope": "17O", "quadrupole_coupling_size_MHz": 1.03, "highest_NQR_line_MHz": 0.304}, "O5": {"Vzz_1e21_V_per_m2": -2.23, "asymmetry": 0.85, "Vzz_axis": "at 86° to its shortest bond (to Fe)", "isotope": "17O", "quadrupole_coupling_size_MHz": 1.38, "highest_NQR_line_MHz": 0.374}, "O6": {"Vzz_1e21_V_per_m2": -2.62, "asymmetry": 0.18, "Vzz_axis": "at 89° to its shortest bond (to Fe)", "isotope": "17O", "quadrupole_coupling_size_MHz": 1.62, "highest_NQR_line_MHz": 0.484}, "O7": {"Vzz_1e21_V_per_m2": -2.14, "asymmetry": 0.6, "Vzz_axis": "at 82° to its shortest bond (to Fe)", "isotope": "17O", "quadrupole_coupling_size_MHz": 1.32, "highest_NQR_line_MHz": 0.374}}}, "ground_state": {"method": "r²SCAN+U", "program": "dft", "energy_above_hull_meV_per_atom": 33, "magnetic_order": "ferrimagnetic", "kind_of_order_is_decided_in_this_method": false}, "notes_on_the_results": {"notes": ["By Löwdin's projections, O5's p orbital along the axis of Vzz holds 1.74 electrons, and the two across it 1.70 each on average; O6's p orbital along the axis of Vzz holds 1.75 electrons, and the two across it 1.70 each on average; O7's p orbital along the axis of Vzz holds 1.74 electrons, and the two across it 1.71 each on average. These counts move charge from anions to cations, so they compare only between sites with like neighbours, and to about 0.03 electron. In our tests an imbalance of under 0.2 electron followed the gradient poorly.", "Where the asymmetry is near 1, Vzz's sign and axis say little.", "The remaining notes are on the crystal's structure and ground state.", "The crystal's relaxation began in space group I-4 with 13 atoms in the primitive cell, and didn't keep that symmetry.", "The lowest calculated mixture of competing phases rests on the fitted energy of Fe, with which that metal's compounds are usually off by 0.1 eV for each of its atoms, and seldom by over 0.3. Alloys and other metal-rich compounds of Fe are left out in r²SCAN+U, and one of them might lower the mixture.", "The magnetic order is undecided, since the runs disagree on how the lowest states rank.", "Against the structure on which the magnetic orders were first compared, the lowest one's relaxation strains the crystal by up to 2.7% and shifts atoms by up to 0.19 Å.", "The electrons with a U may settle in several states, and this is the lowest that a search found in this cell."]}, "run_times": {"this_property": ["r²SCAN+U single point with electric field gradients (26 atoms, 100 k-points, spin-polarised): 2.6 min on 16 vCPUs (AMD EPYC).", "r²SCAN+U single point (26 atoms, 100 k-points, spin-polarised): 3.1 min on 16 vCPUs (AMD EPYC).", "Together these used 92 vCPU-minutes."]}}